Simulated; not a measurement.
{"formula": "V2MoPt8", "space_group": "C2/m", "property": "altermagnetism and spin splitting", "method": {"name": "r²SCAN", "program": "dft", "known_error": "Its classing of a given order agreed with a second analysis for all 137 antiferromagnets in our tests, so it is as sure as the calculated order and structure."}, "notes": ["The values leave out spin–orbit coupling.", "The remaining notes are on the crystal's structure and ground state.", "r²SCAN can give a metal moments that are too large, or that the real one lacks, and can choose the wrong order."], "structure": {"cell": {"a": 14.083, "b": 3.9, "c": 6.23, "beta": 106.55}, "sites": [["V", "4i", 0.2792, 0, 0.3597], ["Mo", "2a", 0, 0, 0], ["Pt", "4i", 0.1008, 0, 0.4494], ["Pt", "4i", 0.1816, 0, 0.914], ["Pt", "4i", 0.3611, 0, 0.8099], ["Pt", "4i", 0.4544, 0, 0.2687]], "relaxed_in": "r²SCAN", "starting_structure": "a calculated one from the Alexandria database"}, "values": {"is_altermagnet": false, "largest_spin_moment_within_a_sphere_μB": 1.29}, "ground_state": {"method": "r²SCAN", "program": "dft", "energy_above_hull_meV_per_atom": 50, "magnetic_order": "antiferromagnetic"}, "notes_on_the_results": {"notes": ["In the calculated order, spins are parallel out to 4.74 Å, and opposed in all of the V–V pairs at 5.96 Å and in none at 6.23 Å. The real crystal's pattern can be another.", "It isn't an altermagnet, since a translation takes one spin's atoms to the other's, which makes the two spins' bands the same at every k-point. None of the orders that were searched is one."]}}